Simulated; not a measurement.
{"formula": "ThCu4Au", "space_group": "F-43m", "property": "orbital make-up of the electronic states", "method": {"name": "r²SCAN, with Löwdin's projections of the states", "program": "our DFT code", "known_error": "In our tests on 61 crystals, our DFT code and VASP agreed within 0.05 eV on a centre and 1 point on a share nine times in ten, but another choice of orbitals often changes a share by 10 to 60% of itself, and typically moves a centre by 0.1 eV, or by 0.3 for an early metal's d and 0.7 for a metal's p."}, "notes": ["Our DFT code projects the states on free atoms' orbitals, made orthogonal by Löwdin's method, and our own script averages over energy, so counts and shares are approximate.", "A shell's centre is the mean energy of the middle 80% of its filled states, over all its element's atoms, and its marks are the means around their 10% and 90% points. Its count includes its share of the bonds, so a formally empty shell has one too.", "Energies are from the Fermi level, and states are counted down to −12 eV, or −17 for Th 6d. A shell may have gaps between its marks, so its centre is a mean and needn't be a level. Weight in a distant band can pull a mark far out, and the centre too.", "Densities of states are of both spins, and are converged to about 5%, except beside narrow peaks and in dips. Those at the Fermi level are averaged over about 0.1 eV, so beside a steep edge they take in its tail.", "The d shell of Th is wide enough to take in part of the neighbours' states, so its weight in the filled states and at the Fermi level can be too high.", "The f shell of Th is empty in the free atom, so its count is mixed in from other states, and its weight in the filled states and at the Fermi level depends much on the projection.", "These states are calculated without spin–orbit coupling, which would split Au 5d, Th 5f and Th 6d."], "caution": "Some of these results are doubtful; see the notes after them.", "values": {"filled_shells": {"Th 6d": {"electrons_per_atom": 3.4, "centre_eV": -3.24, "lower_mark_eV": -6.1, "upper_mark_eV": -0.5}, "Th 5f": {"electrons_per_atom": 0.6, "centre_eV": -2.41, "lower_mark_eV": -5.2, "upper_mark_eV": -0.2}, "Cu 3d": {"electrons_per_atom": 9.7, "centre_eV": -3.22, "lower_mark_eV": -4.4, "upper_mark_eV": -2.3}, "Au 5d": {"electrons_per_atom": 9.5, "centre_eV": -5.05, "lower_mark_eV": -6.0, "upper_mark_eV": -3.1}}, "states_at_the_fermi_level_per_eV_per_atom": 0.51, "mean_states_per_eV_per_atom_in_ranges_from_the_fermi_level": {"−1.5 to 0 eV": 0.37, "−0.3 to 0 eV": 0.45, "0 to 0.3 eV": 0.45, "0 to 1.5 eV": 0.23}, "shares_at_the_fermi_level_percent": {"Th 6d": 24, "Cu 3d": 17, "Th 5f": 12, "Au 5d": 2, "the rest": 47}, "states_at_the_fermi_level_per_eV_per_atom_of_its_element": {"Th 6d": 0.72, "Th 5f": 0.35, "Cu 3d": 0.13, "Au 5d": 0.049}}, "structure": {"cell": {"a": 7.21}, "sites": [["Th", "4a", 0, 0, 0], ["Cu", "16e", 0.6233, 0.6233, 0.6233], ["Au", "4c", 0.25, 0.25, 0.25]], "relaxed_in": "r²SCAN", "starting_structure": "a calculated one from the Alexandria database"}, "ground_state": {"method": "r²SCAN", "program": "our DFT code", "energy_above_hull_meV_per_atom": 0, "magnetic_order": "none"}, "notes_on_the_results": {"notes": ["Within 1.5 eV of the Fermi level the density of states, per eV and atom and averaged over about 0.1 eV, is highest (0.85) at the upper end of that range. Unaveraged, it is under 0.002, as in a gap or a very light band, from about +0.68 to +1.13 eV.", "The rest of the states lies in shells that aren't named, such as most elements' outer s, or in no orbital, as between the atoms. At the Fermi level it is so large that the named shells are a poor description. Most metals' empty p shells aren't projected on, so their neighbours' counts and shares take in part of that weight."]}, "run_times": {"this_property": ["Our DFT code, r²SCAN single point with density of states (6 atoms, 9×9×9 k-mesh, 16×16×16 k-mesh for the density of states): 84 s on 4 vCPUs (Intel Xeon)."]}}